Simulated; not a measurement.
{"material": "amorphous Ge₄₃As₉Te₂₅Se₂₃", "family": "infrared chalcogenide glasses", "design": {"base": "Ge", "second": "As", "second_percent": 9, "third": "Se", "third_percent": 23, "fourth": "Te", "fourth_percent": 25}, "nominal_atomic_percent": {"As": 9.0, "Ge": 43.0, "Se": 23.0, "Te": 25.0}, "method": "One cell of this glass, which learned potentials quenched from the melt and DFT then relaxed. One cell's values scatter about the glass's. The melts were cooled under a load, which was chosen to bring six trial glasses near their measured densities. So fast a quench leaves more disorder than a real glass has, and the composition may really crystallise or unmix. VASP then calculated the cells in r²SCAN+rVV10 at one k-point, without spin. A cell counts as relaxed if no force is over 0.15 eV/Å. A learned potential proposes how the ions follow a strain or a field, and directions in which it slides are pinned. That can leave one cell's modulus a fifth too high. The moduli are Voigt's averages, an upper bound. Neighbours are counted within 0.4 Å of the sum of their covalent radii but not across four-membered rings, and their means are over the atoms. The mean bond length averages each kind of bond's median. The formation energy is from the elements' crystals and molecules, whose runs had their own cutoff and k-meshes, with no correction. The electrons' responses are plain r²SCAN's. The spectrum is of independent electrons on a finer mesh, with the empty bands raised by HSE06's shift. Tauc's line is fitted where α is 100,000 to 400,000 per cm. The index is at 1550 nm, from that spectrum alone. The index leaves out the defects' absorption, below the Tauc gap or under 0.25 eV in r²SCAN. A nearly gapless cell's index can be a fifth from the others'.", "check_against_measurements": {"summary": "Against measurements on chalcogenide films and glasses, this method's mean error, and its root-mean-square error in a change, were: density 3% low and 4% (32 cases, and 1 with no value); Young's modulus 14% low and 20% (32 cases); index 7% high and 11% (18 cases); dielectric constant κ 4% high and 24% (8 cases, and 2 with no value); Tauc gap 22% low and 29% (27 cases). Over amorphous materials of all sorts, they were 1% high and 2% for 50 bond lengths, and 1% high and 13% for 53 coordination numbers. Between like materials the Tauc gap did no better than predicting no change. There were too few cases to judge dielectric constant κ. No formation energy or thermal conductivity was compared.", "properties": {"density": {"bar": "met", "least_change_taken_as_resolved": "10%"}, "Young's modulus": {"bar": "missed, with an error in a change of 20%, against a bar of 13% and 44% for predicting no change", "least_change_taken_as_resolved": "22%"}, "refractive index": {"bar": "missed, with an error in a change of 11%, against a bar of 3.5% and 22% for predicting no change", "least_change_taken_as_resolved": "13%"}, "mean bond length": {"bar": "missed, with an error in a change of 2.7% among films, against a bar of 2% and 22% for predicting no change", "least_change_taken_as_resolved": "4%"}, "mean coordination number": {"bar": "missed, with an error in a change of 13% (15% among films), against a bar of 10% and 69% for predicting no change", "least_change_taken_as_resolved": "17%"}}, "failed": {"Tauc gap, between like materials": "an error in a change of 29%, against a bar of 9% and 24% for predicting no change"}}, "atoms_in_the_cell": {"As": 8, "Ge": 43, "Se": 23, "Te": 25}, "density_g_per_cm3": 5.231, "youngs_modulus_gpa": 31.216, "mean_coordination": 3.01, "mean_bond_length_angstrom": 2.557, "formation_energy_ev_per_atom": -0.026, "refractive_index": 4.404, "bulk_modulus_gpa": 22.571, "shear_modulus_gpa": 12.295, "hse06_gap_between_levels_at_gamma_ev": 0.521, "failures": ["It gave no response to a field. Its gap in r²SCAN is under 0.25 eV, which is too narrow for a finite field."], "structure_from_the_learned_potential": {"cubic_cell_side_angstrom": 14.002, "positions_angstrom": {"As": [[13.97, 5.041, 7.388], [2.617, 8.936, 0.581], [3.421, 3.478, 5.326], [3.411, 3.534, 9.296], [8.656, 13.099, 2.356], [1.837, 3.789, 0.311], [11.795, 5.523, 3.772], [7.009, 11.315, 13.115]], "Ge": [[12.837, 4.039, 5.44], [7.62, 10.949, 1.515], [9.867, 10.354, 10.522], [0.784, 12.635, 2.298], [13.485, 0.608, 13.806], [9.308, 1.485, 0.484], [10.439, 1.102, 10.752], [4.83, 5.375, 8.477], [2.125, 3.335, 11.787], [1.855, 1.328, 0.416], [11.479, 8.225, 8.273], [11.57, 2.02, 6.221], [9.491, 4.781, 3.826], [8.223, 6.955, 8.842], [12.373, 13.428, 5.831], [4.548, 7.398, 0.856], [13.37, 8.897, 2.47], [0.369, 11.354, 8.278], [11.674, 4.101, 12.731], [5.749, 2.021, 12.111], [9.145, 8.844, 1.606], [10.795, 12.038, 2.946], [5.284, 12.903, 13.934], [3.974, 4.933, 0.65], [7.882, 11.422, 7.445], [0.668, 12.296, 5.946], [10.209, 10.475, 8.065], [13.882, 4.45, 1.696], [1.946, 3.552, 7.307], [5.574, 2.334, 6.22], [13.469, 6.867, 0.969], [8.775, 12.251, 11.754], [5.951, 9.306, 11.835], [7.469, 13.254, 4.546], [8.212, 2.667, 6.591], [11.644, 7.378, 10.913], [12.928, 3.854, 10.525], [6.558, 5.525, 3.024], [0.813, 6.97, 6.183], [2.143, 8.224, 7.869], [5.098, 9.42, 8.659], [11.744, 7.938, 4.131], [2.436, 0.133, 8.133]], "Se": [[0.906, 5.258, 10.857], [1.924, 12.467, 9.714], [5.711, 0.867, 4.311], [11.207, 10.311, 1.347], [1.27, 7.27, 13.405], [4.804, 4.321, 12.488], [4.994, 3.829, 2.482], [8.189, 13.999, 10.27], [12.179, 2.962, 0.795], [6.394, 7.505, 13.421], [10.017, 6.504, 7.382], [6.93, 8.379, 7.455], [11.081, 11.388, 5.216], [2.832, 13.283, 5.994], [9.06, 7.955, 10.931], [0.608, 1.647, 7.873], [0.509, 9.201, 9.334], [7.032, 4.921, 9.304], [7.552, 5.289, 5.194], [12.886, 8.538, 6.23], [3.566, 9.752, 6.794], [5.538, 7.656, 3.02], [8.513, 5.207, 1.699]], "Te": [[9.273, 8.677, 4.297], [10.581, 13.369, 13.269], [12.07, 9.883, 11.778], [11.188, 6.521, 13.614], [6.095, 11.777, 9.369], [1.19, 10.69, 3.976], [12.57, 13.991, 2.958], [9.69, 2.177, 4.227], [1.504, 7.027, 3.72], [3.487, 0.421, 12.447], [0.545, 2.987, 3.789], [8.723, 13.904, 6.745], [6.565, 1.183, 0.553], [2.763, 0.297, 2.594], [3.459, 10.157, 12.419], [13.853, 1.385, 11.258], [3.733, 7.313, 9.892], [4.741, 1.272, 8.698], [5.083, 11.414, 2.147], [0.502, 11.924, 13.884], [10.344, 2.941, 8.399], [4.223, 5.887, 5.974], [11.948, 12.486, 8.644], [9.255, 3.179, 12.169], [6.47, 10.975, 5.236]]}}, "structure_relaxed_by_dft": {"cubic_cell_side_angstrom": 14.046, "positions_angstrom": {"As": [[14.022, 4.94, 7.409], [2.803, 9.056, 0.649], [3.435, 3.652, 5.208], [3.456, 3.52, 9.232], [8.575, 13.126, 2.402], [1.863, 3.742, 0.362], [11.976, 5.407, 3.849], [7.041, 11.216, 13.298]], "Ge": [[12.894, 3.803, 5.513], [7.666, 10.886, 1.639], [9.869, 10.429, 10.667], [0.67, 12.613, 2.13], [13.49, 0.687, 13.741], [9.209, 1.57, 0.532], [10.642, 1.144, 10.804], [4.88, 5.409, 8.527], [2.202, 3.575, 11.832], [1.92, 1.281, 0.137], [11.497, 8.267, 8.378], [11.414, 1.947, 6.345], [9.644, 4.781, 3.835], [8.227, 7.022, 8.994], [12.426, 13.552, 5.805], [4.647, 7.409, 0.881], [13.1, 8.953, 2.465], [0.39, 11.392, 8.191], [11.839, 4.224, 12.873], [5.71, 2.059, 11.999], [9.145, 8.793, 1.752], [10.776, 12.168, 2.972], [4.962, 12.599, 13.954], [3.945, 4.964, 0.709], [7.902, 11.561, 7.574], [0.614, 12.275, 5.81], [10.191, 10.535, 8.208], [14.032, 4.377, 1.893], [2.008, 3.552, 7.237], [5.55, 2.365, 5.888], [13.772, 6.896, 1.121], [8.777, 12.257, 11.973], [6.115, 9.273, 11.895], [7.428, 13.251, 4.633], [7.934, 3.21, 6.594], [11.702, 7.443, 10.994], [12.943, 4.177, 10.571], [6.675, 5.513, 2.987], [0.816, 6.889, 6.23], [2.111, 8.213, 7.895], [5.013, 9.507, 8.782], [11.756, 7.828, 4.272], [2.589, 0.065, 7.909]], "Se": [[0.975, 5.494, 10.777], [2.015, 12.494, 9.562], [5.599, 0.691, 4.178], [11.211, 10.362, 1.424], [1.386, 7.459, 13.49], [4.628, 4.444, 12.463], [5.265, 3.748, 2.332], [8.003, 13.906, 10.427], [12.275, 3.001, 0.848], [6.439, 7.383, 13.414], [10.047, 6.433, 7.615], [6.919, 8.406, 7.622], [11.059, 11.585, 5.26], [2.824, 13.22, 5.741], [9.105, 8.011, 11.076], [0.756, 1.562, 7.731], [0.467, 9.274, 9.327], [7.039, 5.003, 9.519], [7.706, 5.485, 5.211], [12.94, 8.498, 6.294], [3.534, 9.679, 6.758], [5.762, 7.693, 2.994], [8.685, 5.239, 1.715]], "Te": [[9.349, 8.737, 4.458], [10.564, 13.449, 13.465], [12.111, 9.951, 11.863], [11.448, 6.688, 13.746], [6.18, 11.986, 9.599], [0.948, 10.538, 3.76], [12.551, 0.073, 2.91], [9.452, 2.228, 4.404], [1.606, 6.946, 3.803], [3.444, 0.546, 12.075], [0.537, 2.62, 3.869], [8.505, 0.007, 6.908], [6.533, 1.026, 0.285], [2.76, 0.135, 2.33], [3.594, 10.198, 12.48], [13.488, 1.549, 11.145], [3.643, 7.328, 9.935], [4.877, 1.396, 8.439], [5.157, 11.114, 2.343], [0.446, 11.995, 13.72], [10.618, 2.939, 8.621], [4.319, 5.981, 6.02], [12.018, 12.551, 8.609], [9.448, 3.22, 12.223], [6.526, 10.929, 5.393]]}}, "run_times": ["melt and quench on a learned NEP in LAMMPS, and an anneal on PET-MAD-S 1.6, 6 runs (99 to 101 atoms): 895 to 1,108 s each on 4 vCPUs (AMD EPYC).", "r²SCAN+rVV10 relaxation in VASP, 6 runs (99 to 101 atoms): 705 to 2,129 s each on 16 vCPUs (AMD EPYC, Intel Xeon).", "r²SCAN response to a field in VASP, 2 runs (99 to 101 atoms): 2,669 to 2,919 s each on 16 vCPUs (AMD EPYC, Intel Xeon).", "r²SCAN+rVV10 force constants in VASP, 2 runs (99 to 101 atoms): 662 to 919 s each on 16 vCPUs (AMD EPYC).", "r²SCAN+rVV10 elastic constants in VASP, 6 runs (99 to 101 atoms): 764 to 1,498 s each on 16 vCPUs (AMD EPYC, Intel Xeon).", "HSE06 levels in VASP, 4 runs (99 to 101 atoms): 152 to 525 s each on 16 vCPUs (AMD EPYC, Intel Xeon).", "r²SCAN optical spectrum in VASP, 4 runs (99 to 101 atoms): 352 to 817 s each on 16 vCPUs (AMD EPYC, Intel Xeon).", "r²SCAN response to a field in VASP, with no result, 2 runs: 103 to 122 s each on 16 vCPUs (AMD EPYC)."]}